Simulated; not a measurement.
{"material": "amorphous B₃₅Si₃₃Al₃₂ oxynitride with 38% N", "nominal_atomic_percent": {"Al": 13.34, "B": 14.59, "N": 22.16, "O": 36.16, "Si": 13.75}, "how_its_cells_were_made": "The learned potential PET-MAD-S 1.6 cooled 6 melts of about 102 atoms (starting temperature 3600 to 4400 K) at 100 to 120 K/ps, with its pressure corrected to DFT's, to 45% of their starting temperature, and then to 300 K in a few ps. VASP, in r²SCAN+rVV10 without spin, then relaxed each glass's atoms and volume at 0 K. Springs kept the hot anions from pairing. So fast a quench leaves more disorder than a real glass has, and the composition may really crystallise or unmix.", "cell": "Number 6 of 6. One cell's values scatter about the glass's.", "atoms_in_the_cell": {"Al": 14, "B": 15, "N": 23, "O": 37, "Si": 14}, "structure": {"method": "A learned potential's quench, last relaxed in r²SCAN+rVV10 by our DFT code.", "cubic_cell_side_angstrom": 10.478, "positions_angstrom": {"Al": [[0.34, 2.02, 7.95], [0.41, 1.53, 3.07], [1.29, 7.96, 4.38], [8.16, 6.66, 8.05], [4.32, 3.92, 0.9], [9.32, 5.7, 0.92], [10.46, 5.25, 7.4], [7.61, 3.71, 6.76], [4.55, 8.25, 10.18], [7.29, 9.54, 9.56], [2.67, 3.49, 4.37], [6.38, 2.52, 9.88], [1.33, 7.5, 7.82], [7.45, 7.63, 1.52]], "B": [[6.76, 9.95, 3.09], [9.81, 7.71, 6.11], [3.91, 1.32, 0.46], [4.82, 0.03, 4.56], [8.7, 0.83, 2.78], [2.68, 7.75, 1.86], [8.75, 2.43, 0.9], [2.49, 0.13, 3.72], [3.92, 1.57, 2.77], [5.15, 0.26, 8.65], [1.76, 1.27, 9.51], [0.42, 7.14, 1.95], [6.35, 5.04, 1.22], [5.1, 6.41, 8.04], [2.14, 5.63, 1.02]], "N": [[1.44, 7.92, 2.62], [9.42, 7.18, 2.2], [3.28, 8.77, 1.06], [4.54, 5.83, 6.74], [3.74, 0.75, 3.97], [1.76, 0.45, 2.57], [2.75, 4.62, 0.16], [2.47, 7.75, 6.13], [2.68, 0.79, 10.48], [3.16, 5.27, 4.35], [3.38, 2.95, 6.07], [7.49, 5.84, 1.28], [0.74, 6.04, 1.04], [10.01, 7.07, 7.38], [0.93, 2.96, 3.97], [9.41, 0.77, 3.98], [5.27, 4.9, 2.18], [6.74, 8.57, 2.92], [0.37, 0.97, 9.4], [4.14, 6.73, 9.11], [4.78, 7.12, 4.19], [3.16, 6.41, 1.78], [10.22, 7.19, 4.85]], "O": [[2.13, 2.14, 8.39], [8.77, 2.94, 5.52], [1.67, 5.78, 8.28], [7.58, 6.5, 4.31], [3.55, 2.87, 2.75], [7.68, 3.17, 8.61], [10.35, 1.26, 6.51], [4.61, 2.34, 10.38], [6.39, 0.63, 9.24], [5.96, 3.54, 6.52], [2.54, 0.21, 6.88], [2.01, 9.66, 4.65], [10.23, 3.66, 8.38], [4.64, 1.28, 7.87], [7.79, 0.51, 6.3], [4.63, 9.54, 8.91], [3.97, 4.09, 8.4], [6.42, 8.42, 0.16], [8.53, 5.13, 7.09], [9.29, 8.99, 6.08], [6.04, 4.19, 0.09], [9.3, 3.62, 0.37], [7.57, 2.02, 0.55], [7.62, 0.23, 2.3], [0.65, 9.54, 0.7], [6.07, 0.19, 4.04], [4.51, 9.66, 5.6], [1.01, 8.91, 8.73], [8.96, 5.66, 9.49], [0.53, 4.51, 5.98], [6.44, 6.45, 8.18], [6.73, 8.5, 5.64], [4.41, 0.9, 1.68], [9.47, 1.71, 1.86], [7.55, 8.74, 7.98], [8.96, 9.53, 9.94], [9.44, 4.85, 3.73]], "Si": [[4.19, 5.87, 3.04], [2.11, 10.04, 1.15], [3.73, 6.48, 5.44], [3.23, 1.68, 7.18], [8.91, 4.03, 9.28], [10.24, 3.87, 4.74], [9.08, 1.24, 5.55], [4.48, 4.1, 6.82], [3.1, 5.31, 9.13], [7.77, 9.35, 6.49], [9.12, 6.49, 3.76], [6.4, 7.65, 4.29], [2.97, 9.41, 6.01], [0.05, 9.8, 9.72]]}}, "density": {"method": "The volume that VASP's r²SCAN+rVV10 gave after the learned potential's quench.", "known_error": "It was 4% from the measured density (root mean square) in 45 oxide glasses and dense films.", "g_per_cm3": 2.67}, "thermal_conductivity": {"method": "Calculated by the harmonic theory of Allen and Feldman, in r²SCAN+rVV10 without spin, by our plane-wave PAW DFT code. That relaxed the cell's atoms again at its volume, to 0.003 eV/Å, and found its force constants by perturbation theory, at 500 eV and Γ. They were interpolated to 4×4×4 wavevectors, with the long-ranged forces of the Born charges. A mode's diffusivity sums its couplings to the others by the heat flux, and we gave that sum's delta function a Gaussian's standard deviation of 1.7 meV, which is four spacings of the lower half of the modes. The modes have Bose–Einstein statistics, and the structure is frozen at every temperature. Anharmonicity, the long free paths of sound waves, any electrons' heat and a film's interfaces are left out.", "known_error": "It usually reads low, and it failed its check on films. For about 55 bulk oxide glasses at room temperature, it gave a median 0.8 of the measured value, and 0.65 to 1.1 for eight in ten. About a quarter of those were measured as diffusivities, which we multiplied by our own heat capacities. For 19 oxide and nitride films the median was 0.8 too, but that range was 0.5 to 1.6, and it predicted the changes between one laboratory's films no better than assuming none. In–Zn and In–Ga–Zn oxides read 0.45 to 0.75, and no oxide of Hf or Zr could be checked. Other temperatures are nearly unchecked, and the cold values can be much lower still, as Si₃N₄'s was at 100 K.", "at_300_k_w_per_m_k": 1.06, "along_x_y_and_z_at_300_k_w_per_m_k": [1.12, 1.04, 1.01], "by_temperature_w_per_m_k": {"100 K": 0.446, "150 K": 0.675, "200 K": 0.844, "250 K": 0.966, "300 K": 1.06, "400 K": 1.18, "500 K": 1.26, "600 K": 1.31}}, "dielectric_response": {"method": "Perturbation theory in r²SCAN+rVV10 by our DFT code, on a shifted 2×2×2 mesh, with the ions' part from the harmonic modes at Γ. One soft mode can dominate that part in a cell.", "known_error": "These weren't themselves checked against measurements. In 356 oxide cells both constants were a median 2% above those of a method in VASP, whose static constant erred by about 25% against measured oxides. That one was 1.6 to 1.8 times too high for five of nine films with much La or Zr, and only 0.4 to 0.6 of the four highest measured constants, those of Nb₂O₅, SrTa₂O₆, LaLuO₃ and a bismuth borate.", "electronic_dielectric_constant": 3.06, "static_dielectric_constant": 7.34, "mean_born_charges_e": {"Al": 2.84, "B": 2.07, "N": -2.11, "O": -1.81, "Si": 3.2}}, "run_times": ["r²SCAN+rVV10 relaxation, perturbation theory with a field and Allen–Feldman sums in our DFT code (103 atoms): 321 s on 16 vCPUs (AMD EPYC)."]}